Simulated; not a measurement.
{"property": "core-level binding energies and their shifts (XPS)", "surface": "bare Co(0001)", "species": "thiophene (thiophene), after a reaction on the surface. Its S is bonded to 2 Co of the surface; 1 of its C is bonded to 3 Co of the surface; 3 of its C are each bonded to 1 Co of the surface. It has rearranged. Within the adsorbate 1 S–C bond opened.", "structure_from": "r²SCAN+rVV10 in our DFT code relaxed it, after a search with a learned potential. That search was for the whole adsorbate and met this product on the way, so other products may lie lower, and the barrier to it wasn't calculated. In that functional it lies at -2.58 eV from the clean slab and the free adsorbate.", "series": ["Core levels of the products of the adsorption of aromatic rings on bare Co(0001), changing the ring", "Core levels of the products of the adsorption of thiophene on the close-packed faces of bare metals, changing the metal", "Core levels of the products of the adsorption of thiophene on the metals, nitrides and oxides that meet in selective deposition, changing the surface"], "slab": "The slab was cut from the bulk crystal, with 4 atomic layers. The lowest 2 are held at the bulk's places. Here its cell has 64 Co, 4 C, S and 4 H in all, on 0.84 nm², which makes 1.19 of the added species per nm².", "definition": "A binding energy is the energy that takes one electron out of that atom's core shell, with the other electrons relaxed and the nuclei held, as in the main line of an X-ray photoelectron spectrum (XPS). It counts from the Fermi level. For a shift from a gas, the clean face's work function is added. A shift is this line less the other, so that a positive one is a higher binding energy. Its initial-state part is the change in the depth of the shell's Kohn–Sham level without a hole, and its final-state part is the rest, which is negative where the hole is better screened. Satellites, multiplets and vibrations are left out.", "method": "Plane-wave PAW DFT in VASP 6.6.1, in r²SCAN, RPBE and PBEsol, all on that one structure, with a cutoff of 450 eV, real-space projectors, Gaussian smearing of 0.15 eV, a shifted 3×3 mesh, and the Coulomb kernel cut off across the vacuum. The PAW files are Co, C, S_GW and H. Each energy is the difference of two self-consistent total energies, with and without the hole (ΔSCF). The hole is spherical and has no spin, and the rest of the core is frozen. The runs are spin-polarised, with a free moment. The electron goes to the Fermi level. Our own classical correction, for a charge and its mirror image with the calculated dipole, takes out the repulsion of the hole's periodic images. Charges are Bader's, from critic2, and count the hole's own. They're only a rough guide to a shift, since a hole makes its atom's basin swell, and the border between two atoms of one element moves easily. So a species' gain of Bader electrons overstates what the hole draws from the slab, most of all where its atom is bonded to the surface. A bond here is a distance within about 0.4 Å of the sum of two covalent radii.", "scale": "The calculation gives only differences, so each functional is made to match one measured line of each element, which no shift depends on: S 2p3/2 at 170.2 eV in H2S gas (as given by Jolly, 1980); C 1s at 290.84 eV in CH4 gas (as given by Wang and Chong, 2025); Co 2p3/2 at 778.06 eV from the Fermi level in CoTe₂ (as given by Shelke et al., 2025).", "known_errors": "Our lab check was on faces of metals, clean and with atoms or small molecules. r²SCAN missed 19 measured shifts of the substrate's own top atoms by 0.07 eV on average, or 20% of their mean size (RPBE by 0.06 eV and PBEsol by 0.06 eV), and by 0.1 at most, and had the right sign in 15 of the 15 of 0.2 eV or more. It missed 34 binding energies by 0.20 eV on average, or 0.05% (RPBE by 0.26 eV and PBEsol by 0.27 eV), and by 0.7 at most. In a change of those from one species or surface to another it missed by 0.29 eV, or 23% of the changes' mean size. That met our own marks. It had no case like this one, with such a species on this sort of substrate, so these values' errors may be larger. The scale of Co is set in a metallic crystal, and carries over to other materials less well. On such scales r²SCAN's binding energies of gases were off from measurements by -0.1 to +0.1 eV for Sn, -1.2 to -0.3 eV for Ti, -1.1 to -0.3 eV for Cr, +0.3 to +0.4 eV for Fe and +0.2 to +0.9 eV for Co (at most 0.3%), and no other element was tested. A distance between such a line and another element's has that error too, and shifts between like compounds should be surer. On the molecules by which we chose the PAW files, r²SCAN's shifts differed on average from those of all-electron PySCF, whose whole core relaxes, by 0.29 eV for S (6%; 6 molecules; 0.05 eV in the final-state part alone), 0.05 eV for C (1%; 10 molecules; 0.03 eV in the final-state part alone) and 0.04 eV for Co (5%; 2 molecules; 0.17 eV in the final-state part alone). In tests on Al, Cu or Ru, a line moved by 0.02 eV on average and 0.07 at most with the holes twice as far apart, at the same coverage (6 holes, in PBEsol); by 0.01 eV on average and 0.02 at most with a finer k-mesh (6 holes, in PBEsol); by 0.04 eV on average and 0.14 at most with a cutoff of 600 eV and exact projectors (6 holes, in r²SCAN). At the top of a tall species the holes' distance moved one by 0.11 eV. No thicker slab of a metal was tested. No shift of a surface species from a free molecule was checked against measurements, and such a one also has the error of the face's vacuum level. The lines are for this coverage, and include the field of the species in the other cells. In three PBEsol tests outside metals, a quarter of the coverage moved a line by 0.14 to 0.37 eV, or 14 to 27% of the species' change to the vacuum level. A line also depends on its structure: bonds 0.02 Å shorter moved one molecule's Hf 4f by 0.22 eV.", "substrate": {"about": "Its own lines are of a hole in a supercell of 36 atoms of the bulk crystal, at the slab's calculated lattice. The scales' crystals have lattices of their own, so even a pure metal's line can differ a little from the one that sets its scale.", "binding_energy_eV": {"Co 2p3/2": {"r²SCAN": 778.42, "RPBE": 778.29, "PBEsol": 778.35}}, "clean_face's_work_function_eV": {"r²SCAN": 5.01, "RPBE": 4.78, "PBEsol": 5.1}, "work_function_with_the_species_in_r²SCAN_eV": 4.12}, "lines": [{"line": "S 2p3/2", "atom": "S1", "which_is": "S in C4H4S, bonded to C, and to 2 Co of the surface", "atoms_like_it_with_itself": 1, "bond_lengths_ang": {"C": [1.77], "surface Co": [2.18, 2.25]}, "height_over_the_clean_face's_outermost_heavy_atom_ang": 1.9, "binding_energy_eV": {"r²SCAN": 162.21, "RPBE": 162.3, "PBEsol": 162.38}, "shifts": [{"from": "free thiophene's S bonded to 2 C", "eV": {"r²SCAN": -2.62, "RPBE": -2.7, "PBEsol": -2.42}, "initial-state_part_in_r²SCAN_eV": 0.81, "final-state_part_in_r²SCAN_eV": -3.43}], "in_r²SCAN": {"bader_charge_without_and_with_the_hole_e": [-0.21, -0.28], "species'_gain_of_bader_electrons_with_the_hole": 0.89, "correction_for_the_hole's_images_already_included_eV": 0.0}}, {"line": "C 1s", "atom": "C2", "which_is": "C in C4H4S, bonded to H and C, and to 3 Co of the surface", "atoms_like_it_with_itself": 1, "bond_lengths_ang": {"H": [1.13], "C": [1.41], "surface Co": [1.96, 2.0, 2.06]}, "height_over_the_clean_face's_outermost_heavy_atom_ang": 1.5, "binding_energy_eV": {"r²SCAN": 283.58, "RPBE": 283.77, "PBEsol": 283.95}, "shifts": [{"from": "free thiophene's C bonded to H, C and S", "eV": {"r²SCAN": -2.12, "RPBE": -2.08, "PBEsol": -1.77}, "initial-state_part_in_r²SCAN_eV": 1.26, "final-state_part_in_r²SCAN_eV": -3.38}], "in_r²SCAN": {"bader_charge_without_and_with_the_hole_e": [-0.44, -1.22], "species'_gain_of_bader_electrons_with_the_hole": 0.99, "correction_for_the_hole's_images_already_included_eV": 0.0}}, {"line": "C 1s", "atom": "C3", "which_is": "C in C4H4S, bonded to H and 2 C, and to Co of the surface", "atoms_like_it_with_itself": 1, "bond_lengths_ang": {"H": [1.09], "C": [1.41, 1.45], "surface Co": [2.06]}, "height_over_the_clean_face's_outermost_heavy_atom_ang": 2.1, "binding_energy_eV": {"r²SCAN": 284.1, "RPBE": 284.1, "PBEsol": 284.21}, "shifts": [{"from": "free thiophene's C bonded to H and 2 C", "eV": {"r²SCAN": -1.33, "RPBE": -1.46, "PBEsol": -1.2}, "initial-state_part_in_r²SCAN_eV": 1.81, "final-state_part_in_r²SCAN_eV": -3.14}], "in_r²SCAN": {"bader_charge_without_and_with_the_hole_e": [-0.11, -1.24], "species'_gain_of_bader_electrons_with_the_hole": 0.88, "correction_for_the_hole's_images_already_included_eV": -0.01}}, {"line": "C 1s", "atom": "C4", "which_is": "C in C4H4S, bonded to H and 2 C, and to Co of the surface", "atoms_like_it_with_itself": 1, "bond_lengths_ang": {"H": [1.09], "C": [1.43, 1.45], "surface Co": [2.3]}, "height_over_the_clean_face's_outermost_heavy_atom_ang": 2.0, "binding_energy_eV": {"r²SCAN": 284.52, "RPBE": 284.54, "PBEsol": 284.65}, "shifts": [{"from": "free thiophene's C bonded to H and 2 C", "eV": {"r²SCAN": -0.91, "RPBE": -1.02, "PBEsol": -0.76}, "initial-state_part_in_r²SCAN_eV": 2.21, "final-state_part_in_r²SCAN_eV": -3.12}], "in_r²SCAN": {"bader_charge_without_and_with_the_hole_e": [-0.15, -1.22], "species'_gain_of_bader_electrons_with_the_hole": 0.85, "correction_for_the_hole's_images_already_included_eV": -0.01}}, {"line": "C 1s", "atom": "C5", "which_is": "C in C4H4S, bonded to H, C and S, and to Co of the surface", "atoms_like_it_with_itself": 1, "bond_lengths_ang": {"H": [1.09], "C": [1.43], "S": [1.77], "surface Co": [1.98]}, "height_over_the_clean_face's_outermost_heavy_atom_ang": 2.1, "binding_energy_eV": {"r²SCAN": 284.13, "RPBE": 284.19, "PBEsol": 284.3}, "shifts": [{"from": "free thiophene's C bonded to H, C and S", "eV": {"r²SCAN": -1.57, "RPBE": -1.66, "PBEsol": -1.42}, "initial-state_part_in_r²SCAN_eV": 1.63, "final-state_part_in_r²SCAN_eV": -3.2}], "in_r²SCAN": {"bader_charge_without_and_with_the_hole_e": [-0.28, -1.22], "species'_gain_of_bader_electrons_with_the_hole": 0.92, "correction_for_the_hole's_images_already_included_eV": 0.0}}, {"line": "Co 2p3/2", "atom": "Co6", "which_is": "surface Co bonded to 9 Co, and to C and S of the species", "atoms_like_it_with_itself": 1, "bond_lengths_ang": {"Co": "2.41 to 2.62", "species C": [1.96], "species S": [2.25]}, "height_over_the_clean_face's_outermost_heavy_atom_ang": 0.3, "doubt": "The atom has a moment, so its measured line is split by the hole's spin, and this is only about the mean of those parts.", "binding_energy_eV": {"r²SCAN": 778.38, "RPBE": 778.33, "PBEsol": 778.38}, "shifts": [{"from": "the substrate's own line", "eV": {"r²SCAN": -0.04, "RPBE": 0.04, "PBEsol": 0.03}, "initial-state_part_in_r²SCAN_eV": -0.22, "final-state_part_in_r²SCAN_eV": 0.18}], "in_r²SCAN": {"bader_charge_without_and_with_the_hole_e": [0.19, 0.08], "moment_without_and_with_the_hole_muB": [1.35, 0.29], "correction_for_the_hole's_images_already_included_eV": 0.0}}, {"line": "Co 2p3/2", "atom": "Co7", "which_is": "surface Co bonded to 9 Co, and to 2 C of the species", "atoms_like_it_with_itself": 2, "bond_lengths_ang": {"Co": "2.41 to 2.61", "species C": [2.06, 2.06]}, "height_over_the_clean_face's_outermost_heavy_atom_ang": 0.1, "doubt": "The atom has a moment, so its measured line is split by the hole's spin, and this is only about the mean of those parts.", "binding_energy_eV": {"r²SCAN": 778.41, "RPBE": 778.27, "PBEsol": 778.32}, "shifts": [{"from": "the substrate's own line", "eV": {"r²SCAN": -0.01, "RPBE": -0.02, "PBEsol": -0.03}, "initial-state_part_in_r²SCAN_eV": -0.09, "final-state_part_in_r²SCAN_eV": 0.08}], "in_r²SCAN": {"bader_charge_without_and_with_the_hole_e": [0.16, 0.04], "moment_without_and_with_the_hole_muB": [1.62, 0.38], "correction_for_the_hole's_images_already_included_eV": 0.0}}, {"line": "Co 2p3/2", "atom": "Co8", "which_is": "surface Co bonded to 9 Co, and to C of the species", "atoms_like_it_with_itself": 1, "bond_lengths_ang": {"Co": "2.39 to 2.52", "species C": [2.0]}, "height_over_the_clean_face's_outermost_heavy_atom_ang": 0.0, "doubt": "The atom has a moment, so its measured line is split by the hole's spin, and this is only about the mean of those parts.", "binding_energy_eV": {"r²SCAN": 778.41, "RPBE": 778.26, "PBEsol": 778.31}, "shifts": [{"from": "the substrate's own line", "eV": {"r²SCAN": 0.0, "RPBE": -0.03, "PBEsol": -0.04}, "initial-state_part_in_r²SCAN_eV": -0.06, "final-state_part_in_r²SCAN_eV": 0.06}], "in_r²SCAN": {"bader_charge_without_and_with_the_hole_e": [0.09, -0.02], "moment_without_and_with_the_hole_muB": [1.71, 0.43], "correction_for_the_hole's_images_already_included_eV": 0.0}}, {"line": "Co 2p3/2", "atom": "Co9", "which_is": "surface Co bonded to 9 Co, and to S of the species", "atoms_like_it_with_itself": 1, "bond_lengths_ang": {"Co": "2.40 to 2.57", "species S": [2.18]}, "height_over_the_clean_face's_outermost_heavy_atom_ang": 0.0, "doubt": "The atom has a moment, so its measured line is split by the hole's spin, and this is only about the mean of those parts.", "binding_energy_eV": {"r²SCAN": 778.38, "RPBE": 778.25, "PBEsol": 778.29}, "shifts": [{"from": "the substrate's own line", "eV": {"r²SCAN": -0.03, "RPBE": -0.05, "PBEsol": -0.06}, "initial-state_part_in_r²SCAN_eV": -0.1, "final-state_part_in_r²SCAN_eV": 0.07}], "in_r²SCAN": {"bader_charge_without_and_with_the_hole_e": [0.04, -0.06], "moment_without_and_with_the_hole_muB": [1.63, 0.39], "correction_for_the_hole's_images_already_included_eV": 0.0}}], "agreement_of_the_functionals": {"shifts_whose_sign_they_agree_on": 5, "shifts_whose_sign_they_disagree_on": 0, "other_shifts_within_0.1_eV_of_zero_in_one_or_more": 4, "their_mean_span": "0.17 eV, or 18% of the shifts' mean size"}, "clean_face's_top_atoms'_binding_energies_in_r²SCAN_eV": ["Co bonded to 9 Co, 0.0 Å deep: 778.28", "Co bonded to 12 Co, 1.9 Å deep: 778.47"], "structure": {"about": "In Å, with z along the outward normal. The atoms with lines are numbered, and the rest of the species and the slab's nearest atoms follow.", "cell_ang": [[9.853, 0.0, 0.0], [-4.927, 8.533, 0.0], [0.0, 0.0, 19.0]], "atoms": ["S1 0.00 0.00 0.00", "C2 -1.82 2.25 -0.43", "C3 -2.80 1.46 0.19", "C4 -2.78 0.01 0.11", "C5 -1.58 -0.78 0.16", "Co6 -0.46 1.49 -1.62", "Co7 -3.06 1.43 -1.85", "Co8 -1.75 3.59 -1.92", "Co9 0.77 -0.75 -1.90", "H -3.68 -0.50 0.48", "H -3.55 1.90 0.84", "H -1.79 3.30 -0.01", "H -1.59 -1.73 0.69", "Co -1.78 -0.77 -1.81", "Co -1.73 2.12 -3.80", "Co -0.53 0.02 -3.78", "Co -2.98 4.26 -3.88", "Co 0.71 -2.13 -3.88", "Co -0.52 4.27 -3.88", "Co 1.93 0.00 -3.88", "Co 1.95 -2.85 -1.97", "Co 0.73 3.56 -1.96", "Co -5.47 1.42 -1.96", "Co -4.21 2.13 -3.87", "Co 3.19 -0.72 -1.96", "Co -2.97 0.01 -3.84", "Co -0.52 5.70 -1.96", "Co 1.95 1.42 -1.96", "Co -4.23 3.57 -1.97", "Co -4.24 -0.73 -1.91", "Co -0.52 -2.86 -1.96", "Co 0.69 2.12 -3.85", "Co -2.98 -2.86 -1.97", "Co 3.17 -2.13 -3.88", "Co 4.41 0.00 -3.87", "Co -1.75 -2.10 -3.86"]}, "run_times": ["the ground state of a slab in VASP, in PBEsol and then RPBE and then r²SCAN (73 atoms): 6,667 s on 16 vCPUs (AMD EPYC).", "a core hole of a slab in VASP, in PBEsol and then RPBE and then r²SCAN, 9 runs (73 atoms): 3,654 to 5,311 s each on 16 vCPUs (AMD EPYC, Intel Xeon)."]}